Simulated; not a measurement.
{"material": "ZrO2 with Ga on 12.5% of the cation sites and F on 6.25% of the anion sites, stress-free", "series": ["Fluorite oxides with 4 Ga on cation sites and 4 F on anion sites, in a cell of 32 formula units, stress-free: the host changes", "ZrO2 with 4 X on cation sites and 4 F on anion sites, in a cell of 32 formula units, stress-free: the element X changes", "ZrO2 with n Ga on cation sites and n F on anion sites, in a cell of 32 formula units, stress-free: the number n changes"], "method": "Plane-wave PAW DFT in our DFT code, with static nuclei, in a neutral periodic cell of 32 formula units, Zr28Ga4O60F4. Structures were searched with the learned potential PET-MAD, which also proposed the steps, and relaxed on r²SCAN+rVV10's forces at the k-point (¼, ¼, ¼). Values in r²SCAN, PBEsol and LDA are each relaxed again in that functional, on its own lattice, and HSE06's are single points on the r²SCAN+rVV10 structures. Energies, gaps and charges are taken on four k-points that include Γ, after a search for lower electronic states, which also tries spin in the main method, and in the others if the gap is narrow. A gap is between the last filled and the first empty level there, a defect's included. The smooth cutoff is centred at 570 eV, or 510 eV in HSE06. The cell's edges are free and its angles held. The polar phase's long axis is a, its polar and spacer layers alternate along b, and its polar axis is c. Space groups are those of the pure oxides. The starting state was tested for a plateau by relaxing its atoms further, towards 0.001 eV/Å, and then its cell if they moved, and any fall of over 0.5 meV per formula unit was kept. The reversed states and any minimum on a route weren't tested so. The cations are in one fixed quasi-random arrangement. Coordinations are Hoppe's effective ones, with their weighted bond lengths. The dopants' and vacancies' sites aren't searched again in the reversed state, so it can differ in energy. Uniform reversal is a climbing elastic band on which the rows of anions along c are held in step, as is the ions' net shift along a and b. The atoms are otherwise free. A barrier is its top over the starting state. That top wasn't tested for a second unstable direction, so a lower way may lie beside it. The polarisation is half the charge that a reversal moves along c, by Berry phases. Those phases, and the images' and the reversed state's energies, are at (¼, ¼, ¼). The steepest slope is the field along c at which the band's own path would run downhill throughout. Nothing is relaxed in a field, so it only estimates the intrinsic coercive field. Real films switch by nuclei and moving walls, at lower fields. The free path holds no atoms, and its barrier depends on the cell's size. It was searched with PET-MAD, on which its way between the saddles rests. The other methods have only the saddle that is highest in the main one.", "known_errors": ["The checks against measurements give mean differences, for r²SCAN+rVV10 unless another method is named. Our marks were set beforehand. A value's is in brackets, and changes between compositions or stresses have to be within 50% of their size, with 80% going the right way.", "The polarisation by the tetragonal route, against spontaneous ones inferred from Y-doped HfO2 films: 12% off on 3 values (mark 20%). This met our marks.", "That polarisation, against √3 times the remanent one of (111) HfO2 films with Ce, Y or Zr: 2.1 times as large on 5 values (mark 20%); the changes are 46% off; 2 of 2 go the right way. This missed our marks. A remanent value counts only the part of a film that is polar and switches.", "The steepest slope of a uniform reversal's energy against its polarisation, on the route where it's least, against the coercive fields along c of (111) HfO2 films with Ce, Y or Zr: 7.7 times as large on 5 values (mark 50%). This missed our marks. Films switch by nuclei and moving walls.", "Barriers have no measured values. Other dopants weren't checked, nor the effects of vacancies or strain.", "VASP's r²SCAN+rVV10 differs by 4% on 22 barriers (of 74 meV per formula unit on average).", "In undoped crystals, on 24 barriers (of 106 meV per formula unit on average), the differences from the RPA are 5% for r²SCAN+rVV10, 7% for r²SCAN, 5% for PBEsol, 9% for LDA and 12% for HSE06.", "The free path is searched twice, the second time harder, and the lower sound one is kept. ", "Our DFT code warns that the Berry phases' mesh is coarse, but 2×2×4 k-points changed 15 polarisations by 0.3% at most.", "Another quasi-random arrangement of the dopants changed 48 uniform barriers by 11% on average, and 37 meV per formula unit at most."], "doubts": ["Some of these results are doubtful; see the notes after them."], "starting_state": {"r²SCAN+rVV10": {"a_b_c_A": [5.297, 5.031, 5.079], "volume_per_cation_site_A3": 33.83, "by_element": {"Ga": {"coordination": 5.1, "bond_A": 1.972, "bader_charge_e": 2.02}, "Zr": {"coordination": 6.4, "bond_A": 2.131, "bader_charge_e": 2.69}, "O": {"coordination": 3.2, "bond_A": 2.108, "bader_charge_e": -1.34}, "F": {"coordination": 2.5, "bond_A": 2.203, "bader_charge_e": -0.8}}, "mean_anion_shifts_from_fluorite_A": {"tetragonal_along_a": 0.388, "polar_along_c": 0.214, "antipolar_along_c": 0.252}}, "gap_eV": {"r²SCAN+rVV10": 4.43, "HSE06": 5.55}}, "uniform_reversal": {"by the tetragonal structure": {"motion": "The threefold oxygens go back through their fluorite sites, and the same layers end polar.", "barrier_meV_per_formula_unit": {"r²SCAN+rVV10": 39.0, "HSE06": 38.6}, "polarisation_uC_per_cm2": {"r²SCAN+rVV10": 36.0, "LDA": 40.3}, "steepest_slope_as_a_field_there_and_back_MV_per_cm": {"r²SCAN+rVV10": [8.1, 4.7], "PBEsol": [7.6, 3.2], "LDA": [9.5, 5.6]}, "reversed_state's_energy_meV_per_formula_unit": {"r²SCAN+rVV10": 38.5, "PBEsol": 36.5, "LDA": 39.2}, "r²SCAN+rVV10": {"tetragonal_minimum": "yes", "anions'_mean_travel_against_the_cations_A": 0.42, "effective_charge_of_an_anion_over_that_travel_e": -1.81, "images": {"charge_switched_uC_per_cm2": [0.0, 5.0, 9.9, 14.3, 18.6, 23.5, 28.8, 35.2, 43.2, 51.5, 58.9, 65.5, 72.0], "energy_meV_per_formula_unit": [0.0, 2.7, 6.7, 7.8, 5.0, 0.4, -2.0, 2.6, 14.5, 27.9, 36.7, 39.2, 38.5], "largest_force_left_eV_per_A": 0.03}}, "top": {"r²SCAN+rVV10": {"a_b_c_A": [5.299, 5.056, 5.07], "volume_per_cation_site_A3": 33.96, "by_element": {"Ga": {"coordination": 5.1, "bond_A": 1.98, "bader_charge_e": 2.02}, "Zr": {"coordination": 6.2, "bond_A": 2.122, "bader_charge_e": 2.69}, "O": {"coordination": 3.1, "bond_A": 2.1, "bader_charge_e": -1.34}, "F": {"coordination": 2.8, "bond_A": 2.234, "bader_charge_e": -0.81}}, "mean_anion_shifts_from_fluorite_A": {"tetragonal_along_a": 0.379, "polar_along_c": -0.168, "antipolar_along_c": -0.196}}, "gap_eV": {"r²SCAN+rVV10": 4.46, "HSE06": 5.59}}}, "with the layers changing roles": {"motion": "The spacer layers turn polar as the polar ones turn into spacers. Halfway is the Pbcn structure, or the tetragonal one where the antipolar shift vanishes.", "no_band_to_a_reversed_state": "In r²SCAN+rVV10 the reversed state relaxed to a structure nearer to the tetragonal phase. It ended 0.25 Å rms from the pure tetragonal phase, with 0 atoms over 0.7 Å from its sites, and 11% of the way to the polar phase."}, "across the cation planes": {"motion": "The threefold oxygens go on through a plane of cations, by the Pbcm structure. That moves charge the opposite way to the other two routes.", "barrier_meV_per_formula_unit": {"r²SCAN+rVV10": 133.1, "r²SCAN": 148.8, "PBEsol": 133.6, "LDA": 126.6, "HSE06": 168.7}, "polarisation_uC_per_cm2": {"r²SCAN+rVV10": 75.8, "r²SCAN": 77.5, "PBEsol": 74.7, "LDA": 74.5}, "steepest_slope_as_a_field_there_and_back_MV_per_cm": {"r²SCAN+rVV10": [11.5, 12.2], "r²SCAN": [12.5, 13.2], "PBEsol": [12.0, 11.9], "LDA": [11.6, 11.9]}, "reversed_state's_energy_meV_per_formula_unit": {"r²SCAN+rVV10": 15.8, "r²SCAN": 15.7, "PBEsol": 14.5, "LDA": 14.7}, "r²SCAN+rVV10": {"anions'_mean_travel_against_the_cations_A": 0.843, "effective_charge_of_an_anion_over_that_travel_e": -1.9, "images": {"charge_switched_uC_per_cm2": [0.0, 9.6, 22.0, 37.4, 55.7, 77.0, 95.7, 114.1, 129.6, 143.1, 151.6], "energy_meV_per_formula_unit": [0.0, 7.7, 35.4, 69.7, 111.0, 133.1, 115.2, 82.7, 57.8, 24.5, 15.8], "largest_force_left_eV_per_A": 0.04}}, "top": {"r²SCAN+rVV10": {"a_b_c_A": [5.258, 4.958, 5.029], "volume_per_cation_site_A3": 32.78, "by_element": {"Ga": {"coordination": 5.2, "bond_A": 1.992, "bader_charge_e": 2.0}, "Zr": {"coordination": 6.3, "bond_A": 2.128, "bader_charge_e": 2.68}, "O": {"coordination": 3.1, "bond_A": 2.097, "bader_charge_e": -1.33}, "F": {"coordination": 2.0, "bond_A": 2.158, "bader_charge_e": -0.8}}, "mean_anion_shifts_from_fluorite_A": {"tetragonal_along_a": 0.367, "polar_along_c": 0.635, "antipolar_along_c": 0.636}}, "gap_eV": {"r²SCAN+rVV10": 4.25, "HSE06": 5.35}}}}, "easiest_uniform_route": {"r²SCAN+rVV10": "by the tetragonal structure", "LDA": "by the tetragonal structure", "HSE06": "by the tetragonal structure"}, "lowest_free_path_found": {"search": "PET-MAD relaxed 8 paths, towards 2 reversed states. The one that was kept, by its r²SCAN+rVV10 top, began as the route by the tetragonal structure, taken as a moving front. It has 1 high summit in PET-MAD, of which r²SCAN+rVV10 refined 1.", "barrier_meV_per_formula_unit": {"r²SCAN+rVV10": 38.6, "r²SCAN": 36.9, "PBEsol": 37.1, "LDA": 39.6, "HSE06": 38.1}, "note": "Its rows of oxygen are in step at its top, as at a saddle of uniform reversal, though a single atom can lead the motion there.", "r²SCAN+rVV10": {"barrier_eV_per_cell": 1.24, "rows_of_oxygen_at_the_top": {"under a fifth of the way": 0, "on their way": 0, "over four fifths of the way": 8}}, "top": {"r²SCAN+rVV10": {"a_b_c_A": [5.3, 5.054, 5.071], "volume_per_cation_site_A3": 33.95, "by_element": {"Ga": {"coordination": 5.2, "bond_A": 1.986, "bader_charge_e": 2.02}, "Zr": {"coordination": 6.2, "bond_A": 2.123, "bader_charge_e": 2.69}, "O": {"coordination": 3.1, "bond_A": 2.102, "bader_charge_e": -1.34}, "F": {"coordination": 2.8, "bond_A": 2.234, "bader_charge_e": -0.81}}, "mean_anion_shifts_from_fluorite_A": {"tetragonal_along_a": 0.383, "polar_along_c": -0.18, "antipolar_along_c": -0.21}}, "gap_eV": {"r²SCAN+rVV10": 4.44, "HSE06": 5.57}}}, "changes": {"from": "ZrO2, stress-free", "the barrier to uniform reversal by the tetragonal structure, in meV per formula unit": {"r²SCAN+rVV10": -3.2, "LDA": 0.9, "HSE06": -2.5, "methods_agree_on_the_sign": "too close to tell among these, but there is no value in r²SCAN"}, "the barrier to uniform reversal across the cation planes, in meV per formula unit": {"r²SCAN+rVV10": 4.0, "r²SCAN": 6.4, "PBEsol": -1.2, "LDA": -4.1, "HSE06": 4.9, "methods_agree_on_the_sign": "no"}, "the barrier on the lowest free path found, in meV per formula unit": {"r²SCAN+rVV10": -3.6, "r²SCAN": -3.9, "PBEsol": -4.5, "LDA": 1.3, "HSE06": -2.8, "methods_agree_on_the_sign": "too close to tell"}, "the polarisation that reverses by the tetragonal structure, in μC/cm²": {"r²SCAN+rVV10": -17.7, "PBEsol": -16.7, "LDA": -16.1, "methods_agree_on_the_sign": "yes among these, but there is no value in r²SCAN"}, "the polarisation that reverses across the cation planes, in μC/cm²": {"r²SCAN+rVV10": 9.3, "r²SCAN": 9.7, "PBEsol": 8.5, "LDA": 8.4, "methods_agree_on_the_sign": "yes"}}, "r²SCAN+rVV10_structure_at_the_top_by_the_tetragonal_structure": {"cell_A": [[10.597, 0.0, 0.0], [0.0, 10.113, 0.0], [0.0, 0.0, 10.14]], "fractional_positions": {"Ga": "0.9836 0.9924 0.0220; 0.2658 0.4979 0.2736; 0.4552 0.5161 0.5136; 0.5338 0.7317 0.7533", "Zr": "0.9935 0.0073 0.5255; 0.0119 0.2407 0.2668; 0.0138 0.2418 0.7826; 0.9864 0.5058 0.0284; 0.9862 0.5002 0.5217; 0.0041 0.7492 0.2710; 0.0055 0.7418 0.7768; 0.2643 0.0073 0.2754; 0.2566 0.0249 0.7797; 0.2427 0.2494 0.0324; 0.2398 0.2621 0.5147; 0.2653 0.5086 0.7807; 0.2380 0.7331 0.0457; 0.2277 0.7371 0.5215; 0.4950 0.0036 0.0312; 0.4954 0.0114 0.5235; 0.5108 0.2512 0.2768; 0.5110 0.2455 0.7806; 0.4851 0.5137 0.0284; 0.5090 0.7380 0.2870; 0.7649 0.9999 0.2713; 0.7622 0.0073 0.7749; 0.7386 0.2416 0.0219; 0.7474 0.2433 0.5172; 0.7582 0.5022 0.2759; 0.7629 0.5087 0.7760; 0.7303 0.7438 0.0258; 0.7391 0.7447 0.5264", "O": "0.1572 0.1275 0.1620; 0.1080 0.1218 0.4025; 0.1493 0.1214 0.6513; 0.1089 0.0983 0.9072; 0.0745 0.3483 0.1047; 0.1654 0.3733 0.3655; 0.0756 0.3524 0.6158; 0.1764 0.3465 0.8631; 0.1432 0.6066 0.1727; 0.0845 0.6396 0.4206; 0.1442 0.6151 0.6602; 0.1034 0.6234 0.9124; 0.0778 0.8549 0.1067; 0.1691 0.8598 0.3656; 0.0833 0.8604 0.6258; 0.4015 0.1348 0.1519; 0.3581 0.1350 0.4041; 0.3958 0.1316 0.6567; 0.3616 0.1358 0.9034; 0.3273 0.4013 0.1263; 0.4174 0.3889 0.3778; 0.3309 0.4045 0.6174; 0.4224 0.3956 0.8700; 0.3910 0.6454 0.1542; 0.3374 0.6239 0.3972; 0.4000 0.6450 0.6530; 0.3465 0.6306 0.9138; 0.3268 0.9040 0.1033; 0.4184 0.8912 0.3741; 0.6475 0.1070 0.1445; 0.6100 0.1100 0.3969; 0.6455 0.1273 0.6479; 0.6051 0.1125 0.8976; 0.5748 0.3496 0.1086; 0.6733 0.3451 0.3584; 0.6728 0.3514 0.8563; 0.6370 0.6087 0.1531; 0.5906 0.6051 0.4155; 0.6556 0.6254 0.6592; 0.5974 0.6201 0.8978; 0.5742 0.8490 0.1199; 0.6704 0.8480 0.3635; 0.5738 0.8596 0.6194; 0.6716 0.8591 0.8688; 0.9045 0.1210 0.1382; 0.8599 0.1377 0.3906; 0.8987 0.1415 0.6425; 0.8547 0.1480 0.8881; 0.8267 0.3926 0.1125; 0.9191 0.3952 0.3609; 0.8181 0.4035 0.6074; 0.9283 0.4059 0.8575; 0.8889 0.6318 0.1510; 0.8452 0.6347 0.3975; 0.8973 0.6385 0.6483; 0.8542 0.6417 0.9003; 0.8298 0.8849 0.1200; 0.9201 0.8974 0.3708; 0.8285 0.9002 0.6159; 0.9299 0.9045 0.8655", "F": "0.1908 0.8453 0.8582; 0.3203 0.9036 0.6141; 0.4264 0.8934 0.8500; 0.5691 0.3659 0.6084"}}, "notes_on_the_results": {"doubts": ["In r²SCAN, the reversed state of the route by the tetragonal structure relaxed to a structure nearer to the tetragonal phase. It ended 0.26 Å rms from the pure tetragonal phase, with 0 atoms over 0.7 Å from its sites, and 9% of the way to the polar phase."]}, "run_times": ["tighter r²SCAN+rVV10 relaxations of the phases in our DFT code, 12 runs (96 atoms): 47 to 166 s each on 8 vCPUs (AMD EPYC, Intel Xeon).", "one route's r²SCAN+rVV10 relaxations and elastic bands in our DFT code, with starts and steps from PET-MAD, 3 runs (96 atoms): 362 to 1,043 s each on 8 vCPUs (Intel Xeon).", "a search for paths with PET-MAD, and its r²SCAN+rVV10 saddles in our DFT code, 2 runs (96 atoms): 653 to 1,917 s each on 16 vCPUs (AMD EPYC, Intel Xeon).", "r²SCAN+rVV10 single points in our DFT code, with a search for lower electronic states and Bader charges (96 atoms): 1,460 s on 8 vCPUs (Intel Xeon).", "the phases, bands and saddle relaxed again in r²SCAN, in our DFT code, with steps from PET-MAD (96 atoms): 718 s on 8 vCPUs (Intel Xeon).", "tighter r²SCAN relaxations of the phases in our DFT code (96 atoms): 464 s on 8 vCPUs (Intel Xeon).", "r²SCAN single points in our DFT code, with a search for lower electronic states (96 atoms): 1,161 s on 8 vCPUs (Intel Xeon).", "the phases, bands and saddle relaxed again in PBEsol, in our DFT code, with steps from PET-MAD (96 atoms): 695 s on 8 vCPUs (Intel Xeon).", "tighter PBEsol relaxations of the phases in our DFT code (96 atoms): 145 s on 8 vCPUs (AMD EPYC).", "PBEsol single points in our DFT code, with a search for lower electronic states (96 atoms): 256 s on 8 vCPUs (Intel Xeon).", "the phases, bands and saddle relaxed again in LDA, in our DFT code, with steps from PET-MAD (96 atoms): 723 s on 8 vCPUs (Intel Xeon).", "tighter LDA relaxations of the phases in our DFT code (96 atoms): 107 s on 8 vCPUs (Intel Xeon).", "LDA single points in our DFT code, with a search for lower electronic states (96 atoms): 85 s on 8 vCPUs (AMD EPYC).", "HSE06 single points in our DFT code, with a search for lower electronic states (96 atoms): 2,472 s on 16 vCPUs (AMD EPYC 9755).", "r²SCAN+rVV10 single points in our DFT code, with a search for lower electronic states and Berry phases (96 atoms): 1,053 s on 8 vCPUs (Intel Xeon).", "r²SCAN single points in our DFT code, with a search for lower electronic states and Berry phases (96 atoms): 803 s on 8 vCPUs (Intel Xeon).", "PBEsol single points in our DFT code, with a search for lower electronic states and Berry phases (96 atoms): 303 s on 8 vCPUs (Intel Xeon).", "LDA single points in our DFT code, with a search for lower electronic states and Berry phases (96 atoms): 301 s on 8 vCPUs (Intel Xeon).", "r²SCAN+rVV10 single points in our DFT code, with a search for lower electronic states, 2 runs (96 atoms): 157 to 302 s each on 8 vCPUs (Intel Xeon).", "HSE06 single points in our DFT code, with a search for lower electronic states (96 atoms): 12 s on one H100."]}